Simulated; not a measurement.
{"formula": "Ba2MgPt2In3", "space_group": "Cm", "property": "orbital make-up of the electronic states", "method": {"name": "r²SCAN, with Löwdin's projections of the states", "program": "our DFT code", "known_error": "In our tests on 61 crystals, our DFT code and VASP agreed within 0.05 eV on a centre and 1 point on a share nine times in ten, but another choice of orbitals often changes a share by 10 to 60% of itself, and typically moves a centre by 0.1 eV, or by 0.3 for an early metal's d and 0.7 for a metal's p."}, "notes": ["Our DFT code projects the states on free atoms' orbitals, made orthogonal by Löwdin's method, and our own script averages over energy, so counts and shares are approximate.", "A shell's centre is the mean energy of the middle 80% of its filled states, over all its element's atoms, and its marks are the means around their 10% and 90% points. Its count includes its share of the bonds, so a formally empty shell has one too.", "Energies are from the Fermi level, and states are counted down to −12 eV, or −17 for Ba 5p, In 5s and In 5p. A shell may have gaps between its marks, so its centre is a mean and needn't be a level. Weight in a distant band can pull a mark far out, and the centre too.", "Densities of states are of both spins, and are converged to about 5%, except beside narrow peaks and in dips. Those at the Fermi level are averaged over about 0.1 eV, so beside a steep edge they take in its tail.", "The rest of the states lies in shells that aren't named, such as most elements' outer s, or in no orbital, as between the atoms. Most metals' empty p shells aren't projected on, so their neighbours' counts and shares take in part of that weight.", "The empty d shell of Ba is projected on for the shares, and not for the counts.", "The d shell of Ba is wide enough to take in part of the neighbours' states, so its weight at the Fermi level can be too high.", "These states are calculated without spin–orbit coupling, which would split Ba 5p, In 5p and Pt 5d."], "values": {"filled_shells": {"Ba 5p": {"electrons_per_atom": 6.0, "centre_eV": -13.86, "lower_mark_eV": -14.1, "upper_mark_eV": -13.4}, "Pt 5d": {"electrons_per_atom": 9.2, "centre_eV": -3.13, "lower_mark_eV": -4.1, "upper_mark_eV": -2.1}, "In 5s": {"electrons_per_atom": 1.4, "centre_eV": -5.48, "lower_mark_eV": -7.8, "upper_mark_eV": -1.5}, "In 5p": {"electrons_per_atom": 2.5, "centre_eV": -2.49, "lower_mark_eV": -6.9, "upper_mark_eV": -0.4}}, "states_at_the_fermi_level_per_eV_per_atom": 0.43, "mean_states_per_eV_per_atom_in_ranges_from_the_fermi_level": {"−1.5 to 0 eV": 0.47, "−0.3 to 0 eV": 0.45, "0 to 0.3 eV": 0.39, "0 to 1.5 eV": 0.42}, "shares_at_the_fermi_level_percent": {"In 5p": 47, "Ba 5d": 24, "Pt 5d": 11, "In 5s": 5, "the rest": 14}, "states_at_the_fermi_level_per_eV_per_atom_of_its_element": {"Ba 5d": 0.41, "Pt 5d": 0.18, "In 5s": 0.052, "In 5p": 0.53}}, "structure": {"cell": {"a": 11.614, "b": 4.545, "c": 8.115, "beta": 90.09}, "sites": [["Ba", "2a", 0, 0, 0], ["Ba", "2a", 0.0995, 0, 0.4976], ["Mg", "2a", 0.3696, 0, 0.6895], ["Pt", "2a", 0.2747, 0, -0.0005], ["Pt", "2a", 0.8278, 0, 0.5023], ["In", "2a", 0.3849, 0, 0.3103], ["In", "2a", 0.7143, 0, 0.8044], ["In", "2a", 0.7175, 0, 0.1909]], "relaxed_in": "r²SCAN", "starting_structure": "a calculated one from the Open Quantum Materials Database"}, "ground_state": {"method": "r²SCAN", "program": "our DFT code", "energy_above_hull_meV_per_atom": 19, "magnetic_order": "none"}, "notes_on_the_results": {"notes": ["Within 1.5 eV of the Fermi level the density of states, per eV and atom and averaged over about 0.1 eV, is highest (0.58) at +0.80 eV. Within 1.5 eV of the Fermi level it is lowest (0.32) at +1.20 eV."]}, "run_times": {"this_property": ["Our DFT code, r²SCAN single point with density of states, 2 runs (8 atoms, 405 k-points, 2,048-point k-mesh for the density of states): 68 to 96 s each on 16 vCPUs (AMD EPYC).", "Of these, the runs added for the analysis of the shells (methods run: r²SCAN) used 18 vCPU-minutes.", "Of these, the runs added for the analysis of the Fermi level (methods run: r²SCAN) used 26 vCPU-minutes.", "A calculation may also rest on runs that weren't added for it."]}}